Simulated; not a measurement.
{"molecule": "ScCl3(OMe2)", "what": "How trichloro(dimethyl ether)scandium ionises, takes up an electron and breaks into ions, in the gas", "formula": "C2H6Cl3OSc", "ligands": {"OMe2": "dimethyl ether"}, "about": "Each species is calculated as one molecule in vacuum, in its lowest form found. Molecules are chosen to fill series, and some have never been made.", "series": ["The ions of MCl3(OMe2), in the gas", "The ions of ScCl3L (L neutral), in the gas", "Ions by the loss of Cl from MCl3(OMe2), in the gas", "Ions by the loss of Cl from ScCl3L (L neutral), in the gas", "Ions by the loss of OMe2 from MCl3(OMe2), in the gas", "Ions by the loss of L from ScCl3L (L neutral), in the gas"], "method": {"program": "PySCF 2.15.1, with density fitting. Our own code converges most of its orbitals, by direct minimisation, moves the atoms, and does some of its sums in a faster order.", "structures": "Relaxed in ωB97X-D3(BJ) and def2-TZVP (def2-SVP on C and H past 12 atoms), with core potentials beyond Kr, and with diffuse s and p functions for an anion. Differences of its forces gave the harmonic vibrations. Hirshfeld's charges and spins rest on spherical, spin-restricted Hartree–Fock atoms in their ground configurations, with fractional fillings.", "search": "A neutral's shapes, conformers and spins were searched with the learned potential OrbMol-v2, and then with DFT. Each ion was relaxed in its likely spins, first in def2-SVP, from the neutral's structure, from forms that the potential proposed and, with up to 8 atoms, from stretched and bent ones. It's the lowest form that any start reached, even if its bonds changed. Other isomers weren't searched for, and may lie lower. A second search for ScCl2(OMe2)⁻ started with a neutral ligand pulled off. For ScCl3(OMe2)⁻, a low form with other bonds that the search had passed over was then tried in ωB97M-V. Whatever its spin, such a further form is given only if, with the shared terms, it's over 0.05 eV below the first in ωB97M-V, and below it in another functional too.", "energies": "Differences of single points on those structures, with all electrons and scalar relativity (X2C), in x2c-TZVPPall with diffuse s, p and d functions (on H, x2c-TZVPall with a diffuse s). Each electronic state is the lowest found in ωB97X-D3(BJ), and the other methods start from it. Open shells are unrestricted, and so is a singlet where that was found to lower it. The main method is ωB97M-V, whose VV10 term is added after convergence, and B2GP-PLYP is a double hybrid. Each species has the spin that is lowest in ωB97M-V, unless all three other functionals put another lower. PBE0, and r²SCAN more so, tend to spread a hole or an extra electron too widely, which makes such ions too stable. An anion counts only if it holds its electron, in ωB97M-V and at its own structure, since the energy of one that doesn't depends on the basis.", "CCSD(T)": "On BHandHLYP's determinant of the same state, in x2c-QZVPPall with diffuse s to f functions (on H, x2c-TZVPPall with diffuse s and p). The empty orbitals are cut to the natural ones with fillings over about 10⁻⁴, and MP2 adds the rest. The valence is correlated, with the outer core of groups 1 to 12 and the filled d shell of groups 13 and 14. It isn't extrapolated to a complete basis.", "shared_terms": "Every method's value includes the same spin–orbit shift, from two-component X2C with Boettger's screening, in a split-valence basis, with 30% exact and 70% non-collinear Slater exchange, whose spin part is scaled where a transition metal's spin would otherwise change. In tests that scaling itself lowered a state by up to 0.14 eV (2% of an ionisation energy), and which states had it isn't recorded. The shift can also miss much of a degenerate level's lowering, which matters most in small radicals of heavy metals. Adiabatic values and thresholds are for 0 K, with the same unscaled zero-point energies. Vertical ones have none. An affinity is positive where the anion lies below the neutral.", "neutrals_whose_search_was_refined_in_PBE0-D3(BJ)_in_dft": ["ScCl3(OMe2)", "ScCl3", "Me2O"]}, "checks_against_measurements": ["On 24 measured vertical ionisation energies of transition metals' compounds (d⁰ and d¹⁰ halides and oxides, metallocenes and two carbonyls), ωB97M-V is off by a mean of 0.22 eV (2.3%), which passes the limit of 5% that was set beforehand, as do its trends. It had no case like this one, so this counts as unchecked.", "On 23 measured adiabatic ionisation energies of transition metals' compounds (small oxides, carbonyls, Cp compounds and three monofluorides), ωB97M-V is off by a mean of 0.22 eV (2.9%), which passes the limit of 5% that was set beforehand, as do its trends. It had no case like this one, so this counts as unchecked.", "On 36 measured adiabatic electron affinities of transition metals' compounds (mostly oxides and carbonyls, with only two halides), ωB97M-V is off by a mean of 0.20 eV (9.8%), which passes the limit of 12% that was set beforehand, as do its trends. It had no case like this one, so this counts as unchecked.", "On 14 measured vertical detachment energies (two thirds of them of metal halides' closed-shell anions), ωB97M-V is off by a mean of 0.13 eV (2.7%), but that is too few to judge. It gave no value for 1 more. Its mean signed error is -2.0%, and its largest is 0.22 eV. Its differences between related molecules are 17% off, and 5 of the 5 that are clearly not zero have the right sign. The other methods' mean errors are PBE0-D3(BJ) 11.1% on 14, r²SCAN-D4 15.0% on 14, B2GP-PLYP-D3(BJ) 5.4% on 14, CCSD(T) 1.2% on 14.", "On 16 measured thresholds of dissociative ionisation (of halomethanes, three hydrides and three carbonyls), ωB97M-V is off by a mean of 0.25 eV (2.1%), which passes the limit of 3% that was set beforehand, as do its trends. It had no case like this one, so this counts as unchecked.", "Vertical affinities and the other thresholds have no check of their own."], "check_of_the_search": "120 of these molecules, of up to 25 atoms, were drawn at random and calculated again from other starts, with twice the search. Of 63 main-group ones, 59 kept their ionisation energies and adiabatic affinity within 0.05 eV (about 0.5% of an ionisation energy), and in 1 a value changed by over 0.2 eV or only one search found the ion. Of 57 with a transition metal, 54 kept their ionisation energies and adiabatic affinity within 0.05 eV (about 0.5% of an ionisation energy), and in none a value changed by over 0.2 eV or only one search found the ion.", "check_in_a_second_code": "Psi4 1.11 repeated ωB97M-V's single points for 56 small molecules drawn at random, from its own first guess and with no search for the electronic state. Of 99 adiabatic ionisation energies and affinities, 88 agree within 0.02 eV (about 0.2% of an ionisation energy, or 1% of an affinity), and 9 differ by over 0.1 eV. In 8 of those Psi4's total energies are the higher, as they would be if it stopped in a higher state. The median difference is 0.3 meV. ", "doubts": ["Some of these results are doubtful; see the notes after them."], "ionisation": {"vertical_ionisation_energy": {"eV": {"ωB97M-V": 10.9, "PBE0-D3(BJ)": 10.38, "r²SCAN-D4": 10.11, "B2GP-PLYP-D3(BJ)": 10.91, "CCSD(T)": 11.0}, "agreement": "They agree on its sign, and span 0.89 eV (8% of ωB97M-V's).", "of_which_eV": {"spin–orbit": -0.01}}, "adiabatic_ionisation_energy": {"eV": {"ωB97M-V": 9.96, "PBE0-D3(BJ)": 9.76, "r²SCAN-D4": 9.73, "B2GP-PLYP-D3(BJ)": 9.94, "CCSD(T)": 10.09}, "agreement": "They agree on its sign, and span 0.36 eV (4% of ωB97M-V's).", "of_which_eV": {"zero-point": -0.01, "spin–orbit": 0.0}}, "the_ion's_relaxation_from_the_neutral's_structure_in_ωB97M-V_eV": -0.94, "the_orbital_that_is_emptied_in_ωB97M-V": {"percent_on": {"Cl 3p": 100}, "rms_radius_Å": 2.5, "without_that_electron_it_is_a": "doublet"}}, "attachment": {"adiabatic_electron_affinity": {"eV": {"ωB97M-V": 0.69, "PBE0-D3(BJ)": 0.61, "r²SCAN-D4": 0.57, "B2GP-PLYP-D3(BJ)": 0.43, "CCSD(T)": 0.39}, "agreement": "They agree on its sign, and span 0.30 eV (43% of ωB97M-V's).", "of_which_eV": {"zero-point": 0.04, "spin–orbit": 0.0}}, "anion's_vertical_detachment_energy": {"eV": {"ωB97M-V": 1.42, "PBE0-D3(BJ)": 1.37, "r²SCAN-D4": 1.29, "B2GP-PLYP-D3(BJ)": 1.21, "CCSD(T)": 1.21}, "agreement": "They agree on its sign, and span 0.21 eV (15% of ωB97M-V's).", "of_which_eV": {"spin–orbit": 0.0}}, "the_extra_electron's_orbital_in_the_relaxed_anion_in_ωB97M-V": {"percent_on": {"Sc 3d": 61, "Sc 4s": 14, "beyond the free atoms' filled and partly filled shells": 22}, "rms_radius_Å": 1.5, "without_that_electron_it_is_a": "singlet"}, "notes": ["At the neutral's structure, ScCl3(OMe2)⁻ isn't bound in these calculations, so no vertical affinity is given.", "With its dipole of 6.3 D in ωB97M-V, the neutral probably does hold an electron at its own structure, in a diffuse orbital, by up to a few tenths of an eV."]}, "breaking": {"a_threshold_is": "The least energy that an electron has to bring, for two parts at rest in their lowest forms. An ion can appear later than that, since no barrier or rate of breaking is calculated, and attachment happens only at the molecule's resonances, which aren't calculated either. A negative threshold means that the step gives out energy. To break a bond into neutrals or an ion pair, an electron usually has to excite the molecule first, which can take several eV more than the energy given. Only the breaks that are listed were calculated, and another, such as one within a ligand or the loss of H2 or HX, may need less.", "breaks": [{"parts": [{"species": "ScCl2(OMe2)", "name": "dichloro(dimethyl ether)scandium", "spins": {"ScCl2(OMe2)": "doublet", "ScCl2(OMe2)⁺": "singlet", "ScCl2(OMe2)⁻": "singlet"}, "in_ωB97M-V_eV": {"adiabatic ionisation energy": 6.07, "adiabatic electron affinity, to ScCl2(OMe2)⁻ (as loosely held pieces)": 0.31}, "notes": ["ScCl2(OMe2)⁻ has 1 stretched or broken Sc–O bond (5.75 Å). Without the long bond, its pieces are ScCl2 (Hirshfeld charge -0.92) and C2H6O (Hirshfeld charge -0.08).", "In ωB97M-V the form found of ScCl2(OMe2)⁻ lies 0.98 eV above ScCl2(OMe)⁻ and CH3, which were calculated separately, so it's at best metastable, and a loose complex of those would be lower."]}, {"species": "Cl", "name": "chlorine atom", "spins": {"Cl": "doublet", "Cl⁺": "triplet", "Cl⁻": "singlet"}, "in_ωB97M-V_eV": {"adiabatic ionisation energy": 12.99, "adiabatic electron affinity": 3.59}}], "thresholds": [{"bond dissociation energy at 0 K": "ScCl3(OMe2) → ScCl2(OMe2) + Cl", "eV": {"ωB97M-V": 5.16, "PBE0-D3(BJ)": 5.15, "r²SCAN-D4": 5.29, "B2GP-PLYP-D3(BJ)": 5.31, "CCSD(T)": 5.42}, "agreement": "They agree on its sign, and span 0.27 eV (5% of ωB97M-V's).", "of_which_eV": {"zero-point": -0.05, "spin–orbit": -0.04}}, {"dissociative ionisation": "e⁻ + ScCl3(OMe2) → ScCl2(OMe2)⁺ + Cl + 2 e⁻", "eV": {"ωB97M-V": 11.22, "PBE0-D3(BJ)": 11.16, "r²SCAN-D4": 11.23, "B2GP-PLYP-D3(BJ)": 11.23, "CCSD(T)": 11.32}, "agreement": "They agree on its sign, and span 0.16 eV (1% of ωB97M-V's).", "of_which_eV": {"zero-point": -0.04, "spin–orbit": -0.04}, "dissociation_energy_of_ScCl3(OMe2)⁺_into_these_in_ωB97M-V_eV": 1.27}, {"dissociative ionisation": "e⁻ + ScCl3(OMe2) → ScCl2(OMe2) + Cl⁺ + 2 e⁻", "eV": {"ωB97M-V": 18.14, "PBE0-D3(BJ)": 18.13, "r²SCAN-D4": 18.31, "B2GP-PLYP-D3(BJ)": 18.2, "CCSD(T)": 18.32}, "agreement": "They agree on its sign, and span 0.19 eV (1% of ωB97M-V's).", "of_which_eV": {"zero-point": -0.05, "spin–orbit": -0.01}, "dissociation_energy_of_ScCl3(OMe2)⁺_into_these_in_ωB97M-V_eV": 8.19}, {"dissociative attachment": "e⁻ + ScCl3(OMe2) → ScCl2(OMe2)⁻ (as loosely held pieces) + Cl", "eV": {"ωB97M-V": 4.84, "PBE0-D3(BJ)": 4.98, "r²SCAN-D4": 5.14, "B2GP-PLYP-D3(BJ)": 5.12, "CCSD(T)": 5.17}, "agreement": "They agree on its sign, and span 0.33 eV (7% of ωB97M-V's).", "of_which_eV": {"zero-point": -0.11, "spin–orbit": -0.04}, "dissociation_energy_of_ScCl3(OMe2)⁻_into_these_in_ωB97M-V_eV": 5.53}, {"dissociative attachment": "e⁻ + ScCl3(OMe2) → ScCl2(OMe2) + Cl⁻", "eV": {"ωB97M-V": 1.57, "PBE0-D3(BJ)": 1.63, "r²SCAN-D4": 1.72, "B2GP-PLYP-D3(BJ)": 1.81, "CCSD(T)": 1.9}, "agreement": "They agree on its sign, and span 0.33 eV (21% of ωB97M-V's).", "of_which_eV": {"zero-point": -0.05, "spin–orbit": 0.0}, "dissociation_energy_of_ScCl3(OMe2)⁻_into_these_in_ωB97M-V_eV": 2.26}, {"ion pair": "e⁻ + ScCl3(OMe2) → ScCl2(OMe2)⁺ + Cl⁻ + e⁻", "eV": {"ωB97M-V": 7.64, "PBE0-D3(BJ)": 7.64, "r²SCAN-D4": 7.66, "B2GP-PLYP-D3(BJ)": 7.73, "CCSD(T)": 7.79}, "agreement": "They agree on its sign, and span 0.15 eV (2% of ωB97M-V's).", "of_which_eV": {"zero-point": -0.04, "spin–orbit": 0.0}}]}, {"parts": [{"species": "ScCl3", "name": "scandium trichloride", "spins": {"ScCl3": "singlet", "ScCl3⁺": "doublet", "ScCl3⁻": "doublet"}, "in_ωB97M-V_eV": {"adiabatic ionisation energy": 10.93, "adiabatic electron affinity": 1.92}}, {"species": "Me2O", "name": "dimethyl ether", "spins": {"Me2O": "singlet", "Me2O⁺": "doublet"}, "in_ωB97M-V_eV": {"adiabatic ionisation energy": 9.73}, "notes": ["No form of Me2O⁻ was found that holds its electron and lies less than 1 eV above Me2O, in ωB97X-D3(BJ) and without zero-point energy."]}], "thresholds": [{"bond dissociation energy at 0 K": "ScCl3(OMe2) → ScCl3 + Me2O", "eV": {"ωB97M-V": 1.5, "PBE0-D3(BJ)": 1.44, "r²SCAN-D4": 1.47, "B2GP-PLYP-D3(BJ)": 1.6, "CCSD(T)": 1.66}, "agreement": "They agree on its sign, and span 0.22 eV (15% of ωB97M-V's).", "of_which_eV": {"zero-point": -0.07, "spin–orbit": 0.0}}, {"dissociative ionisation": "e⁻ + ScCl3(OMe2) → ScCl3⁺ + Me2O + 2 e⁻", "eV": {"ωB97M-V": 12.43, "PBE0-D3(BJ)": 12.18, "r²SCAN-D4": 12.12, "B2GP-PLYP-D3(BJ)": 12.54, "CCSD(T)": 12.72}, "agreement": "They agree on its sign, and span 0.60 eV (5% of ωB97M-V's).", "of_which_eV": {"zero-point": -0.07, "spin–orbit": 0.0}, "dissociation_energy_of_ScCl3(OMe2)⁺_into_these_in_ωB97M-V_eV": 2.47}, {"dissociative ionisation": "e⁻ + ScCl3(OMe2) → ScCl3 + Me2O⁺ + 2 e⁻", "eV": {"ωB97M-V": 11.23, "PBE0-D3(BJ)": 11.03, "r²SCAN-D4": 10.93, "B2GP-PLYP-D3(BJ)": 11.42, "CCSD(T)": 11.57}, "agreement": "They agree on its sign, and span 0.64 eV (6% of ωB97M-V's).", "of_which_eV": {"zero-point": -0.17, "spin–orbit": 0.0}, "dissociation_energy_of_ScCl3(OMe2)⁺_into_these_in_ωB97M-V_eV": 1.27}, {"dissociative attachment": "e⁻ + ScCl3(OMe2) → ScCl3⁻ + Me2O", "eV": {"ωB97M-V": -0.43, "PBE0-D3(BJ)": -0.41, "r²SCAN-D4": -0.37, "B2GP-PLYP-D3(BJ)": -0.19, "CCSD(T)": -0.09}, "agreement": "They agree on its sign, and span 0.34 eV (79% of ωB97M-V's).", "of_which_eV": {"zero-point": -0.09, "spin–orbit": 0.0}, "dissociation_energy_of_ScCl3(OMe2)⁻_into_these_in_ωB97M-V_eV": 0.26}, {"ion pair": "e⁻ + ScCl3(OMe2) → ScCl3⁻ + Me2O⁺ + e⁻", "eV": {"ωB97M-V": 9.31, "PBE0-D3(BJ)": 9.17, "r²SCAN-D4": 9.1, "B2GP-PLYP-D3(BJ)": 9.63, "CCSD(T)": 9.83}, "agreement": "They agree on its sign, and span 0.73 eV (8% of ωB97M-V's).", "of_which_eV": {"zero-point": -0.19, "spin–orbit": 0.0}}]}], "notes": ["In ωB97M-V the lowest dissociative ionisation here is e⁻ + ScCl3(OMe2) → ScCl2(OMe2)⁺ + Cl + 2 e⁻, at 11.22 eV. Another is lower in PBE0-D3(BJ) and r²SCAN-D4.", "In ωB97M-V the lowest dissociative attachment here is e⁻ + ScCl3(OMe2) → ScCl3⁻ + Me2O, at -0.43 eV. It's the lowest in the other methods too."]}, "structures": [{"species": "ScCl3(OMe2)", "spin": "singlet", "in_ωB97X-D3(BJ)": {"parts": [{"part": "Sc", "count": 1, "Hirshfeld_charge_e": 0.48}, {"part": "Cl", "count": 3, "distances_Å": {"Sc–Cl": 2.298}, "Hirshfeld_charge_e": -0.27}, {"part": "OMe2", "count": 1, "distances_Å": {"Sc–O": 2.128}, "Hirshfeld_charge_e": 0.32}], "angles_degrees": {"Cl–Sc–Cl": [116, 119], "Cl–Sc–O": [95, 102]}, "zero_point_energy_eV": 2.353, "atoms_Å": "Sc 0.000 0.000 0.000; Cl -0.075 -2.282 -0.260; Cl -1.956 1.134 0.405; Cl 1.887 0.848 1.006; C 0.465 2.072 -2.215; O 0.508 0.656 -1.960; C 1.594 -0.012 -2.629; H 1.389 2.543 -1.845; H 0.348 2.238 -3.296; H -0.406 2.470 -1.678; H 2.554 0.391 -2.270; H 1.516 -1.080 -2.385; H 1.491 0.135 -3.714"}}, {"species": "ScCl3(OMe2)⁺", "spin": "doublet", "⟨S²⟩_in_ωB97M-V": 0.76, "starts_relaxed": {"by the learned potential": 20, "by DFT": 2}, "in_ωB97X-D3(BJ)": {"parts": [{"part": "Sc", "count": 1, "Hirshfeld_charge_e": 0.65, "Hirshfeld_spin": 0.01}, {"part": "Cl", "count": 1, "distances_Å": {"Sc–Cl": 2.227}, "Hirshfeld_charge_e": -0.15, "Hirshfeld_spin": 0.0}, {"part": "Cl", "count": 2, "distances_Å": {"Sc–Cl": 2.379}, "Hirshfeld_charge_e": 0.03, "Hirshfeld_spin": 0.5}, {"part": "OMe2", "count": 1, "distances_Å": {"Sc–O": 2.059}, "Hirshfeld_charge_e": 0.44, "Hirshfeld_spin": 0.0}], "angles_degrees": {"Cl–Sc–Cl": [67, 125], "Cl–Sc–O": [111, 112]}, "zero_point_energy_eV": 2.343, "atoms_Å": "Sc 0.000 0.000 0.000; Cl -0.096 -2.225 -0.023; Cl -1.779 1.426 0.680; Cl 0.549 1.321 1.902; C 1.124 2.131 -1.899; O 0.940 0.701 -1.693; C 1.484 -0.122 -2.768; H 2.200 2.348 -1.956; H 0.611 2.426 -2.825; H 0.679 2.649 -1.038; H 2.565 0.062 -2.838; H 1.287 -1.169 -2.507; H 0.977 0.144 -3.706"}}, {"species": "ScCl3(OMe2)⁻", "spin": "doublet", "⟨S²⟩_in_ωB97M-V": 0.75, "starts_relaxed": {"by the learned potential": 20, "by DFT": 3}, "in_ωB97X-D3(BJ)": {"parts": [{"part": "Sc", "count": 1, "Hirshfeld_charge_e": 0.16, "Hirshfeld_spin": 0.88}, {"part": "Cl", "count": 1, "distances_Å": {"Sc–Cl": 2.457}, "Hirshfeld_charge_e": -0.41, "Hirshfeld_spin": 0.02}, {"part": "Cl", "count": 1, "distances_Å": {"Sc–Cl": 2.421}, "Hirshfeld_charge_e": -0.42, "Hirshfeld_spin": 0.02}, {"part": "Cl", "count": 1, "distances_Å": {"Sc–Cl": 2.467}, "Hirshfeld_charge_e": -0.41, "Hirshfeld_spin": 0.02}, {"part": "OMe2", "count": 1, "distances_Å": {"Sc–O": 2.343}, "Hirshfeld_charge_e": 0.08, "Hirshfeld_spin": 0.06}], "angles_degrees": {"Cl–Sc–Cl": [112, 114, 129], "Cl–Sc–O": [83, 85, 130]}, "zero_point_energy_eV": 2.317, "atoms_Å": "Sc 0.000 0.000 0.000; Cl -0.312 -2.318 -0.751; Cl -1.948 0.961 1.069; Cl 2.076 1.130 0.707; C 0.995 1.733 -2.494; O 0.884 0.364 -2.139; C 2.038 -0.390 -2.492; H 1.857 2.197 -1.985; H 1.095 1.833 -3.591; H 0.072 2.229 -2.159; H 2.918 -0.016 -1.941; H 1.830 -1.430 -2.209; H 2.212 -0.323 -3.581"}}], "notes_on_the_results": {"doubts": ["ωB97M-V is 0.52 eV from CCSD(T) for e⁻ + ScCl3(OMe2) → ScCl3⁻ + Me2O⁺ + e⁻, so the main value is unsure.", "In r²SCAN-D4 the first search's form of ScCl2(OMe2)⁻ is lower than the one given, by up to 0.09 eV.", "In the reference determinant of CCSD(T), ScCl2(OMe2)⁻ is a mixture of spins (⟨S²⟩ is 0.35, against 0.00 for a pure singlet), which makes CCSD(T) less sure."]}, "run_times": ["ωB97X-D3(BJ) relaxations of a neutral species, with its vibrations, and its single points in four functionals and with spin–orbit coupling, and its ions at that structure, its Hartree–Fock orbitals and its dipole in small fields, in PySCF, 2 runs (12 to 13 atoms): 894 to 1,853 s each on 8 vCPUs (AMD EPYC).", "CCSD(T) in a quadruple-zeta basis, in PySCF, 5 runs (13 atoms): 735 to 14,931 s each on 32 vCPUs (AMD EPYC, Intel Xeon).", "search over the ions' shapes, conformers and spins, with the learned potential OrbMol-v2, 4 runs (4 to 13 atoms): 29 to 55 s each on 4 vCPUs (AMD EPYC).", "ωB97X-D3(BJ) relaxations of a cation, with its vibrations, and its single points in four functionals and with spin–orbit coupling, in PySCF, 2 runs (12 to 13 atoms): 770 to 949 s each on 8 vCPUs (AMD EPYC).", "ωB97X-D3(BJ) relaxations of an anion, with its vibrations, and its single points in four functionals and with spin–orbit coupling, in PySCF, 2 runs (12 to 13 atoms): 1,551 to 2,242 s each on 8 vCPUs (AMD EPYC).", "ωB97X-D3(BJ) relaxations of an anion, with its vibrations, and its single points in four functionals and with spin–orbit coupling, in PySCF, 3 runs (1 to 13 atoms): 13 to 730 s each on 4 vCPUs (AMD EPYC).", "search over shapes, conformers and spins, with the learned potential OrbMol-v2 (12 atoms): 36 s on 4 vCPUs (AMD EPYC).", "CCSD(T) in a quadruple-zeta basis, in PySCF, 6 runs (12 atoms): 451 to 6,083 s each on 16 vCPUs (AMD EPYC, Intel Xeon).", "ωB97X-D3(BJ) relaxations of an anion, with its vibrations, and its single points in four functionals and with spin–orbit coupling, in PySCF (12 atoms): 2,508 s on 16 vCPUs (Intel Xeon).", "ωB97X-D3(BJ) relaxations of a neutral species, with its vibrations, and its single points in four functionals and with spin–orbit coupling, and its ions at that structure, its Hartree–Fock orbitals and its dipole in small fields, in PySCF, 3 runs (1 to 9 atoms): 20 to 235 s each on 4 vCPUs (AMD EPYC, Intel Xeon).", "CCSD(T) in a quadruple-zeta basis, in PySCF, 5 runs (1 to 9 atoms): 6 to 179 s each on 4 vCPUs (AMD EPYC).", "ωB97X-D3(BJ) relaxations of a cation, with its vibrations, and its single points in four functionals and with spin–orbit coupling, in PySCF, 3 runs (1 to 9 atoms): 14 to 417 s each on 4 vCPUs (AMD EPYC).", "CCSD(T) in a quadruple-zeta basis, in PySCF, 6 runs (4 atoms): 99 to 1,085 s each on 8 vCPUs (AMD EPYC).", "ωB97X-D3(BJ) relaxations of an anion, in PySCF (9 atoms): 27 s on 4 vCPUs (AMD EPYC)."]}